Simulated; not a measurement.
{"material": "amorphous Al₇₅P₂₅ oxide", "nominal_atomic_percent": {"Al": 27.27, "O": 63.64, "P": 9.09}, "how_its_cells_were_made": "The learned potential PET-MAD-S 1.6 cooled 6 melts of about 99 atoms (starting temperature 3500 to 4200 K) at 77 to 93 K/ps, with its pressure corrected to DFT's, to 45% of their starting temperature, and then to 300 K in a few ps. VASP, in r²SCAN+rVV10 without spin, then relaxed each glass's atoms and volume at 0 K. Springs kept the hot anions from pairing. So fast a quench leaves more disorder than a real glass has, and the composition may really crystallise or unmix.", "cell": "Number 5 of 6. One cell's values scatter about the glass's.", "atoms_in_the_cell": {"Al": 27, "O": 63, "P": 9}, "structure": {"method": "A learned potential's quench, last relaxed in r²SCAN+rVV10 by our DFT code.", "cubic_cell_side_angstrom": 10.548, "positions_angstrom": {"Al": [[3.79, 5.53, 4.68], [4.53, 1.44, 1.86], [3.63, 2.51, 9.19], [3.23, 7.71, 9.22], [7.83, 3.87, 0.4], [4.91, 0.4, 5.07], [6.56, 1.19, 9.94], [5.85, 6.18, 9.81], [7.02, 7.85, 3.34], [0.53, 5.72, 8.76], [9.09, 2.76, 8.63], [8.56, 3.07, 3.28], [10.23, 2.13, 5.87], [1.57, 6.28, 2.92], [8.31, 5.82, 8.74], [7.78, 10.25, 5.32], [6.79, 0.23, 2.57], [0.75, 0.57, 8.66], [7.68, 8.92, 10.27], [9.94, 0.79, 3.52], [0.11, 8.27, 9.43], [10.24, 1.97, 0.77], [10.17, 9.81, 6.54], [9.36, 9.45, 1.64], [7.37, 7.59, 6.47], [8.19, 5.35, 5.2], [7.1, 2.53, 6.13]], "O": [[9.72, 6.9, 8.78], [1.26, 5.73, 7.12], [7.69, 3.63, 4.88], [4.99, 5.57, 1.34], [9.81, 9.05, 3.31], [5.09, 0.64, 3.34], [6.54, 0.87, 5.76], [8.73, 4.96, 3.23], [1.6, 8.08, 3.28], [4.28, 9.35, 5.41], [8.02, 1.27, 3.3], [10.5, 6.44, 2.27], [10.1, 2.47, 4.06], [7.78, 2.5, 9.78], [1.08, 0.01, 3.81], [6.1, 1.12, 1.14], [10.05, 0.51, 1.72], [1.27, 9.99, 10.36], [3.31, 3.25, 7.66], [3.34, 8.3, 7.49], [2.49, 1.06, 9.18], [2.07, 4.98, 1.74], [9.93, 5.62, 5.43], [5.45, 7.74, 2.52], [4.37, 3.18, 2.28], [0.71, 3.59, 6.07], [1.73, 5.53, 4.64], [7.58, 9.52, 1.5], [9.41, 0.39, 5.26], [10.28, 1.74, 9.52], [1.09, 4.62, 10.0], [8.42, 9.01, 6.44], [7.75, 5.96, 7.02], [1.53, 7.25, 9.4], [4.35, 6.41, 9.18], [4.26, 6.85, 5.67], [6.99, 9.48, 3.97], [3.46, 7.55, 0.92], [3.23, 3.56, 10.52], [7.12, 7.37, 9.68], [9.46, 8.69, 0.1], [1.21, 2.75, 1.12], [3.62, 3.97, 5.36], [6.98, 4.88, 9.67], [0.51, 0.97, 6.94], [3.43, 6.45, 3.14], [6.71, 3.89, 1.85], [5.12, 1.78, 9.28], [8.12, 7.13, 2.2], [8.68, 2.36, 6.96], [3.66, 9.41, 9.79], [0.05, 9.53, 8.22], [8.88, 5.35, 0.71], [5.83, 8.23, 6.97], [9.51, 4.45, 8.63], [0.55, 8.74, 5.46], [7.29, 10.3, 9.37], [7.36, 6.9, 4.78], [8.99, 2.96, 1.48], [5.63, 3.27, 6.69], [3.23, 0.62, 1.01], [3.92, 1.59, 5.87], [5.35, 4.97, 3.72]], "P": [[9.08, 5.95, 2.09], [1.89, 4.01, 0.59], [4.29, 6.95, 1.96], [5.35, 4.33, 2.36], [4.39, 8.18, 6.41], [0.71, 9.08, 3.98], [4.13, 3.01, 6.41], [0.75, 5.09, 5.84], [2.73, 10.47, 10.3]]}}, "density": {"method": "The volume that VASP's r²SCAN+rVV10 gave after the learned potential's quench.", "known_error": "It was 4% from the measured density (root mean square) in 45 oxide glasses and dense films.", "g_per_cm3": 2.85}, "thermal_conductivity": {"method": "Calculated by the harmonic theory of Allen and Feldman, in r²SCAN+rVV10 without spin, by our plane-wave PAW DFT code. That relaxed the cell's atoms again at its volume, to 0.003 eV/Å, and found its force constants by perturbation theory, at 500 eV and Γ. They were interpolated to 4×4×4 wavevectors, with the long-ranged forces of the Born charges. A mode's diffusivity sums its couplings to the others by the heat flux, and we gave that sum's delta function a Gaussian's standard deviation of 1.5 meV, which is four spacings of the lower half of the modes. The modes have Bose–Einstein statistics, and the structure is frozen at every temperature. Anharmonicity, the long free paths of sound waves, any electrons' heat and a film's interfaces are left out.", "known_error": "It usually reads low, and it failed its check on films. For about 55 bulk oxide glasses at room temperature, it gave a median 0.8 of the measured value, and 0.65 to 1.1 for eight in ten. About a quarter of those were measured as diffusivities, which we multiplied by our own heat capacities. For 19 oxide and nitride films the median was 0.8 too, but that range was 0.5 to 1.6, and it predicted the changes between one laboratory's films no better than assuming none. In–Zn and In–Ga–Zn oxides read 0.45 to 0.75, and no oxide of Hf or Zr could be checked. Other temperatures are nearly unchecked, and the cold values can be much lower still, as Si₃N₄'s was at 100 K.", "at_300_k_w_per_m_k": 1.05, "along_x_y_and_z_at_300_k_w_per_m_k": [0.919, 1.2, 1.04], "by_temperature_w_per_m_k": {"100 K": 0.455, "150 K": 0.676, "200 K": 0.841, "250 K": 0.963, "300 K": 1.05, "400 K": 1.17, "500 K": 1.24, "600 K": 1.29}}, "dielectric_response": {"method": "Perturbation theory in r²SCAN+rVV10 by our DFT code, on a shifted 2×2×2 mesh, with the ions' part from the harmonic modes at Γ. One soft mode can dominate that part in a cell.", "known_error": "These weren't themselves checked against measurements. In 356 oxide cells both constants were a median 2% above those of a method in VASP, whose static constant erred by about 25% against measured oxides. That one was 1.6 to 1.8 times too high for five of nine films with much La or Zr, and only 0.4 to 0.6 of the four highest measured constants, those of Nb₂O₅, SrTa₂O₆, LaLuO₃ and a bismuth borate.", "electronic_dielectric_constant": 2.54, "static_dielectric_constant": 6.82, "mean_born_charges_e": {"Al": 2.77, "O": -1.69, "P": 3.5}}, "run_times": ["r²SCAN+rVV10 relaxation, perturbation theory with a field and Allen–Feldman sums in our DFT code (99 atoms): 357 s on 16 vCPUs (AMD EPYC)."]}